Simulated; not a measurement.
{"formula": "KNa2MnS4", "space_group": "I-42m", "property": "altermagnetism and spin splitting", "method": {"name": "r²SCAN+rVV10", "program": "dft", "known_error": "Its classing of a given order agreed with a second analysis for all 137 antiferromagnets in our tests, so it is as sure as the calculated order and structure."}, "notes": ["In the calculated order, spins are opposed in all of the Mn–Mn pairs at 6.38 Å and in none at 7.04 Å. The real crystal's pattern can be another.", "The remaining notes are on the crystal's structure and ground state.", "Without a U, the gap in r²SCAN+rVV10 of a compound with moments on an open d shell can be several times too narrow.", "r²SCAN+rVV10 can choose the wrong magnetic order, or give one to a crystal that really has none."], "values": {"is_altermagnet": false, "largest_spin_moment_within_a_sphere_μB": 1.89}, "structure": {"cell": {"a": 7.037, "c": 7.976}, "sites": [["K", "2a", 0, 0, 0], ["Na", "4d", 0, 0.5, 0.25], ["Mn", "2b", 0, 0, 0.5], ["S", "8i", 0.1759, 0.1759, 0.3527]], "relaxed_in": "r²SCAN+rVV10", "starting_structure": "a calculated one from the Alexandria database"}, "ground_state": {"method": "r²SCAN+rVV10", "program": "dft", "energy_above_hull_meV_per_atom": 127, "magnetic_order": "antiferromagnetic"}, "notes_on_the_results": {"notes": ["It isn't an altermagnet, since a translation takes one spin's atoms to the other's, which makes the two spins' bands the same at every k-point. None of the orders that were searched is one."]}}